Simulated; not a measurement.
{"step": "MoH2Cp2* → MoHCp2* + H*", "abbreviations": {"Cp": "cyclopentadienyl, C5H5"}, "face": "β-Mo₂N(001)", "about": "Part of a network of reactions for the thermal atomic layer deposition of Mo2N on itself. The slab was cut from the crystal at rev-vdW-DF2's lattice (a = 4.244, c = 7.987 Å), and is 10.3 Å thick, with its lowest 67% of atoms held and Mo and N outermost. In rev-vdW-DF2 it had the lowest surface energy of 12 endings with the film's own formula, of 8 low-index faces that aren't polar, each in its smallest cell. In rev-vdW-DF2's tests of this slab with Cl, CO and an adatom, a finer k-mesh than the energies' moved an energy of adsorption by up to 0.03 eV (1.3%), a wider cell (where the site was the same) by 0.01 eV (0.4%), and more held layers by 0.01 eV (0.6%), where the percentages are of those energies' mean size. In rev-vdW-DF2 3.5% of the bulk crystal's phonon modes are imaginary, down to 125i cm⁻¹, so it may distort, though this slab didn't. By that functional's static energies this ending would take up more N wherever the film is stable, so a lone fragment here binds to a face that would probably be partly covered. Vibrations are taken on a rigid slab, so by the reduced mass the stretch of a bond to one of its N, other than H's, can be a quarter or more too low. The film is taken to be this form of the crystal, though it may grow in another, or be amorphous.", "method": "Plane-wave PAW DFT in our DFT code. rev-vdW-DF2 made the structures and vibrations, from starts that learned potentials proposed, and r²SCAN+rVV10, optB88-vdW and RPBE are single points on those structures. optB88-vdW is close kin to rev-vdW-DF2, so their agreement shows little, and RPBE has no dispersion, so it binds large fragments too weakly. A star marks what is adsorbed. Each fragment is alone in its cell on a clean face, where a film that grows is crowded and rough. Energies are electronic, with no zero-point energy unless they say so. The slab is Mo108N54, with its lowest 108 atoms held, in a cell of 1.62 nm² by 27.5 Å, with a dipole correction. Its k-mesh is 2×2 shifted for structures and 2×2 shifted for energies, which are extrapolated from a Gaussian smearing of 0.2 eV. Each energy had a search for lower electronic states. rev-vdW-DF2's also tested for a magnet, and the other methods have spin only where it found one. Wavenumbers are with the slab held still, so by the reduced mass the stretch of a bond to one of its atoms is too low, by up to about half where that atom is much the lighter. Reactants and products are each at their lowest found, and apart, from runs that aren't among those timed here. For a metal complex that any cycle doses, a whole silane, H2, O2, O3 and N2O, that is only among the forms in which it lands from the gas. Free molecules and solids were relaxed in rev-vdW-DF2 too, in cells and meshes of their own, and each method has one cutoff for them and the slab. Atoms count as bonded within 1.22 times the sum of their covalent radii plus 0.1 Å, and hollows of different stacking aren't told apart.", "search": "The learned potential PET-MAD began 18 scans and 40 guesses with the bonds half made, and refined the lowest, which it also tried at 24 other places. Another learned potential climbed from 32 copies of the lowest tops. DFT tried 3 of the lowest paths, and a lower one may exist. Moves between sites and conformers are taken to be faster than the step. One calculator jumped between all these structures, which is the likely cause of any warning on its trajectory's energy.", "known_errors": ["Against 15 barriers of small molecules on Ru, Rh, Ir and NiAl, derived from measurements (three are those of functionals that match molecular beams, one of them RPBE), the mean absolute error was 0.41 eV (46% of the mean size) in rev-vdW-DF2, 0.50 (55%) in r²SCAN+rVV10, 0.35 (39%) in optB88-vdW and 0.16 (18%) in RPBE. On average rev-vdW-DF2 put the 7 from the gas 0.56 eV (77%) too low, the 5 splittings on the surface 0.29 eV (31%) too low and the 3 recombinations 0.28 eV (22%) too high. In rev-vdW-DF2, 29 differences between them of over 0.2 eV (0.87 on average) were 58% off, and 86% had the right sign. So rev-vdW-DF2 missed our pass mark (0.2 eV and 25%, with differences under 50% off and 85% right in sign). RPBE met it. Trends between faces are barely tested. No measured case had a halogen, a precursor or a large ligand, or was on Mo or a silicide.", "In all 26 whole reactions that were checked against tabulated enthalpies (of metal halides, carbonyls and RuO₄), all four methods put the way from the gaseous precursor to the film too far uphill, by a mean 1.6 to 1.9 eV a molecule (47% to 57% of the mean size). Their spread doesn't show this error, and how it's shared among the steps is unknown.", "A random 162 steps were searched again on PET-MAD alone, about three times as hard and from another seed. In rev-vdW-DF2 its top was over 0.1 eV lower (about 14% of a typical barrier) in 24, and that much higher in 11. Only 10 of the lower ones were converged saddles that lead to the products, and those were at most 0.5 eV lower.", "As a test of the program alone, VASP made r²SCAN+rVV10 single points on the same structures for 1099 steps of smaller fragments without spin. Its barriers differed from our DFT code's by a mean 0.004 eV (0.6% of their mean size), and by at most 0.03."], "outcome": "The top is a saddle that was converged on DFT's forces, with a negative curvature along its mode. DFT relaxations from its two sides gave the structures before and after it. Those could stop at 0.05 eV/Å, so either may be a shelf and no true minimum.", "top_above_the_reactants_eV": {"rev-vdW-DF2": 0.46, "r²SCAN+rVV10": 0.45, "optB88-vdW": 0.46, "RPBE": 0.52, "range": "0.07 eV, 15% of their mean size (0.01 eV without RPBE)"}, "top_above_the_free_molecule_eV": {"rev-vdW-DF2": -3.43, "r²SCAN+rVV10": -3.8, "optB88-vdW": -3.35, "RPBE": -0.79, "range": "3.01 eV, 106% of their mean size (0.45 eV without RPBE)", "signs": "agree"}, "reaction_energy_eV": {"rev-vdW-DF2": 0.23, "r²SCAN+rVV10": 0.29, "optB88-vdW": 0.29, "RPBE": 0.34, "range": "0.11 eV, 38% of their mean size (0.06 eV without RPBE)", "signs": "agree"}, "rates": {"about": "By transition-state theory, at kT/h over the highest in free energy of the top and the two sides, with no tunnelling, diffusion or count of equivalent paths. Where two fragments meet, a constant is per site, and is to be multiplied by both coverages. The adsorbate's atoms vibrate harmonically on a rigid slab, with imaginary modes and those under 50 cm⁻¹ raised to that, which understates the entropy of what is loosely bound.", "°C": [200, 300, 400], "forward": {"rev-vdW-DF2_zero_point_change_to_the_top_eV": -0.09, "rev-vdW-DF2_prefactor_over_the_top_at_300_°C_per_s": "8.7e+12", "log10_rate_constant_per_s": {"rev-vdW-DF2": [9.0, 9.7, 10.3], "r²SCAN+rVV10": [9.1, 9.8, 10.4], "optB88-vdW": [8.9, 9.7, 10.3], "RPBE": [8.3, 9.2, 9.8], "range": [0.8, 0.6, 0.6], "range_without_RPBE": [0.2, 0.1, 0.1]}}, "backward": {"rev-vdW-DF2_zero_point_change_to_the_top_eV": 0.02, "rev-vdW-DF2_prefactor_over_the_top_at_300_°C_per_s": "4.1e+12", "log10_rate_constant_per_s": {"rev-vdW-DF2": [10.0, 10.5, 10.8], "r²SCAN+rVV10": [10.7, 11.0, 11.3], "optB88-vdW": [10.6, 10.9, 11.2], "RPBE": [10.6, 10.9, 11.2], "range": [0.7, 0.5, 0.5], "range_without_RPBE": [0.7, 0.5, 0.5]}}, "from_the_gas": {"about": "Of an ideal gas that is trapped at every collision, and then either leaves or takes this step, on 15 sites a nm².", "collisions_per_site_and_s_at_10_Pa": [5300.0, 4900.0, 4500.0], "log10_chance_per_collision": {"rev-vdW-DF2": [0.0, 0.0, 0.0], "r²SCAN+rVV10": [0.0, 0.0, 0.0], "optB88-vdW": [0.0, 0.0, 0.0], "RPBE": [0.0, 0.0, 0.0], "range": [0.0, 0.0, 0.0], "range_without_RPBE": [0.0, 0.0, 0.0]}}}, "in_rev-vdW-DF2": {"apart": {"MoH2Cp2*": "Mo to 4 Mo; C to 1 Mo (×2); C to 2 Mo (×2); H to 1 Mo (×2)", "MoHCp2*": "Mo to 4 Mo; C to 1 Mo (×5); C to 2 Mo; H to 1 Mo", "H*": "H to 4 Mo"}, "along_the_path": {"before": {"eV_against_the_top_on_the_structures_mesh": -0.47, "parting_Mo1–H22_Å": 1.83, "bonded": "Mo to 4 Mo; C to 1 Mo (×2); C to 2 Mo (×2); H to 1 Mo (×3)"}, "top": {"eV_against_the_top_on_the_structures_mesh": 0.0, "parting_Mo1–H22_Å": 3.07, "bonded": "Mo to 4 Mo; C to 1 Mo (×3); C to 2 Mo (×2); H to 1 Mo (×2)"}, "after": {"eV_against_the_top_on_the_structures_mesh": -0.15, "parting_Mo1–H22_Å": 3.85, "bonded": "Mo to 4 Mo; C to 1 Mo (×3); C to 2 Mo (×2); H to 2 Mo; H to 1 Mo"}}, "at_the_top": {"bonds_to_the_slab_Å": {"Mo1–Mo(s)": [2.73, 2.81, 2.91, 2.91], "C4–Mo(s)": [2.28], "C6–Mo(s)": [2.35, 2.35], "C8–Mo(s)": [2.36, 2.41], "C10–Mo(s)": [2.4], "C12–Mo(s)": [2.56], "H22–Mo(s)": [1.79], "H23–Mo(s)": [1.91]}, "own_bonds_Å": {"Mo1–C4": 2.45, "C2–C4": 1.45, "Mo1–H5": 2.07, "C4–C6": 1.51, "C6–C8": 1.49, "C2–C10": 1.39, "C8–C10": 1.47, "Mo1–C12": 2.29, "Mo1–C14": 2.27, "C12–C14": 1.44, "Mo1–C16": 2.28, "C14–C16": 1.43, "Mo1–C18": 2.34, "C16–C18": 1.44, "Mo1–C20": 2.37, "C12–C20": 1.44, "C18–C20": 1.41, "Mo1–H23": 1.81}, "bader_charge_e": -1.31, "bader_charges_e": {"Mo1": 0.82, "C2": -0.01, "C4": -0.29, "C6": -0.29, "C8": -0.26, "C10": -0.18, "C12": -0.24, "C14": -0.12, "C16": -0.15, "C18": -0.13, "C20": -0.1}, "work_function_eV": {"clean": 4.16, "with_it": 3.68}, "d_band_centre_of_the_bonded_atoms_when_clean_eV": -0.32, "largest_move_of_a_slab_atom_Å": 0.23, "wavenumbers_cm-1": "260i 71 90 119 127 141 151 166 175 234 247 283 306 326 334 361 520 539 545 560 575 637 690 741 771 774 787 789 800 810 823 837 856 864 901 906 941 955 964 981 996 1014 1024 1043 1058 1085 1148 1167 1210 1220 1236 1322 1324 1335 1370 1384 1397 1409 1559 2594 2598 2671 2760 3099 3118 3128 3141 3152 3167", "structure_Å": "Mo1 0.00 0.00 1.70; C2 -2.90 1.59 2.50; H3 -2.27 2.33 2.99; C4 -2.40 0.31 2.03; H5 -1.76 -0.30 2.74; C6 -3.61 -0.41 1.47; H7 -3.77 -1.46 1.88; C8 -4.73 0.55 1.53; H9 -5.76 0.19 1.84; C10 -4.24 1.76 2.21; H11 -4.87 2.57 2.58; C12 2.19 0.19 2.32; H13 3.17 0.22 1.77; C14 1.63 -0.98 2.92; H15 1.95 -2.00 2.73; C16 0.60 -0.57 3.83; H17 0.00 -1.22 4.46; C18 0.55 0.87 3.80; H19 -0.13 1.49 4.36; C20 1.54 1.34 2.90; H21 1.75 2.37 2.65; H22 -0.26 3.05 1.38; H23 -0.41 -1.77 1.65; Mo(s) 2.17 0.11 -0.24; Mo(s) -2.05 0.11 -0.22; Mo(s) 0.10 -1.97 -0.19; Mo(s) 0.08 2.23 -0.18; Mo(s) -4.17 -1.93 -0.24; Mo(s) -6.24 0.11 -0.30; Mo(s) -4.29 2.12 -0.17"}}, "notes": ["Whatever has over nine atoms other than H is in a wider cell than the rest. Each energy is taken against its own cell's clean slab."], "doubts": ["Some of these results are doubtful; see the notes after them."], "notes_on_the_results": {"doubts": ["MoH2Cp2* has a ring that lies on the slab, and holds its Mo by only one carbon, so it's well on the way to splitting.", "MoHCp2* has a ring that lies on the slab, and holds its Mo by only one carbon, so it's well on the way to splitting.", "On PET-MAD the molecule broke as it landed in 15 of 112 tries, so it probably also has a faster way to split than this one."]}, "run_times": ["a search for a fragment's poses with the learned potential PET-MAD (185 atoms): 2,723 s on 16 vCPUs (AMD EPYC).", "a search for a step's saddles with the learned potential PET-MAD (185 atoms): 2,544 s on 16 vCPUs (AMD EPYC).", "rev-vdW-DF2 search for a saddle and its ends in our DFT code, with the learned potential PET-MAD choosing the steps, 2 runs (185 atoms): 1,550 to 3,742 s each on 16 vCPUs (AMD EPYC, Intel Xeon).", "rev-vdW-DF2 relaxation of a slab in our DFT code (162 atoms): 446 s on 16 vCPUs (Intel Xeon).", "rev-vdW-DF2 single point on a slab in our DFT code, with a search for lower electronic states, 3 runs (162 to 185 atoms): 73 to 1,959 s each on 16 vCPUs (AMD EPYC, Intel Xeon).", "r²SCAN+rVV10 single point on a slab in our DFT code, with a search for lower electronic states, 2 runs (162 to 185 atoms): 229 to 365 s each on 16 vCPUs (AMD EPYC, Intel Xeon).", "optB88-vdW single point on a slab in our DFT code, with a search for lower electronic states, 2 runs (162 to 185 atoms): 88 to 102 s each on 16 vCPUs (AMD EPYC, Intel Xeon).", "RPBE single point on a slab in our DFT code, with a search for lower electronic states, 2 runs (162 to 185 atoms): 68 to 114 s each on 16 vCPUs (AMD EPYC, Intel Xeon).", "searches for saddles and their ends with a learned potential, and not DFT (185 atoms): 41 s on one shared H100.", "rev-vdW-DF2 force constants of an adsorbate by finite differences in our DFT code, 4 runs (185 atoms): 2,035 to 3,474 s each on 16 vCPUs (AMD EPYC, Intel Xeon)."]}